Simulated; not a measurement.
{"material": "amorphous SiO₂/largely crystalline HfO₂ with an oxide layer of 75% Gd and 25% Lu", "family": "dipole layers between amorphous silica and largely crystalline hafnia", "design": {"dopant": "Gd", "codopant": "Lu", "share": 25}, "added_cations_1e14_per_cm2": {"Gd": 5.44, "Lu": 1.81}, "method": "Learned potentials made this structure. NEP89 quenched the two films, and PET-MAD relaxed them, and then, with every mass set to 25 u, melted the middle of the stack at 5000 K, held it at 3200 K for 4.5 ps, cooled it to 1400 K in 9 ps and then to 100 K, and relaxed it. r²SCAN in VASP at 420 eV (PAW, Γ point, dipole correction) then relaxed it for up to 12 steps, towards 0.12 eV/Å. Atoms tagged 0 stayed where the potentials put them, and those tagged 2 moved as one body. A threshold shift is the vacuum step of a blank, which is the same stack with a layer of HfO₂, less this stack's. The learned potential is poor for open 4f shells, so it melted Y in place of Gd, and only the DFT relaxation tells the two apart. There Gd is trivalent, with its 4f electrons held in the core, so their levels are left out of the gap. Our DFT code has no PAW file of Eu, Gd or Yb with 4f in the core, so VASP calculated these cells. The undoped ones are our DFT code's.", "check_against_measurements": "This method missed its check: for six elements, differences between mean shifts were 0.32 V off, where 0.25 was allowed and predicting no change gives 0.44. That supports a large change's direction, and not its size. The other quantities are unchecked. Measured with Gd alone, in other stacks: about −0.35 V from a cap of unknown dose, though +0.11 V without the gate's silicon overlayer (Caraveo-Frescas et al., Applied Physics Letters, 2012). No measured shift was compared for Lu.", "limits": "There is no silicon channel, gate metal or fixed charge, and the layer was put at the interface by hand. The potentials have no explicit long-range electrostatics. PET-MAD's energies favour large dipoles more than r²SCAN's do, so it probably exaggerates differences between layers. The slab's free faces can set its gap. The melt's height is fixed by an assumed volume for each oxide, which the added thickness mostly repeats.", "note": "This is one small glass. Its step scatters from glass to glass by 0.6 to 1.2 V, depending on the layer, so only the mean of many is a prediction. A state's shares are of its weight inside VASP's PAW spheres, and another division would give other shares.", "zero_of_the_shifts": "The blank only adds HfO₂ to HfO₂, which should shift nothing, yet its vacuum step lies 0.26 ± 0.05 V from that of the stack with no layer, for an unknown cause. So the zero of these shifts is unsure by about that much, and those from the blank were mostly more negative than the measured ones.", "threshold_shift_of_all_cells_V": {"mean": -0.464, "standard_error": 0.085, "cells": 128, "mean_from_the_stack_with_no_layer": -0.2}, "r2SCAN": {"vacuum_step_hafnia_less_silica_eV": -2.295, "slab_gap_eV": 3.293, "highest_filled_state_shares": {"Si": 0.01, "O": 0.97, "Hf": 0.0, "Gd": 0.02, "Lu": 0.0}, "lowest_empty_state_shares": {"Si": 0.0, "O": 0.15, "Hf": 0.85, "Gd": 0.0, "Lu": 0.0}, "threshold_shift_V": 0.922, "largest_force_left_eV_per_angstrom": 0.162, "dopants": {"Gd": {"effective_coordination_number": 5.32, "oxygen_bond_angstrom": 2.302, "share_of_its_oxygens_on_Si": 0.32, "share_of_its_oxygens_on_Hf": 0.73}, "Lu": {"effective_coordination_number": 4.9, "oxygen_bond_angstrom": 2.113, "share_of_its_oxygens_on_Si": 0.4, "share_of_its_oxygens_on_Hf": 0.7}}, "Si_O_Si_bridges": 41, "oxygens_on_one_Si": 14, "O_O_bonds": 0}, "structure_from_the_learned_potentials": {"cell_angstrom": [10.5, 10.5, 29.0], "elements": "Si Si Si O Si O Si O O O O Si Si Si Si O O Si O Si Si O O Si O Si O O Si O O Si O Si O Si Si O Si Si Si O O O O O O O O Si O O O O Si O O O O O O O O O O O O O O O O O O Hf Hf O O O O O O O O O Hf O O O O O O O O Hf O O O Hf O Hf O O Hf O Hf Hf Hf O O O Hf O O Hf Hf O O Hf O O Hf Hf O O O Hf Hf O O Hf Hf O Hf O O O O Hf Hf O O Hf O O O O Gd O Lu Gd O O O Gd Gd Lu O Gd O O Gd O O O", "tags": "10111100011101110101110110100110100001000111000001010100100100000101011121111211211122212221211122121122112222222211222211212111121121211212122111111111111111111111", "positions_angstrom": [[3.092, 5.624, 11.156], [4.583, 10.281, 6.103], [5.821, 5.929, 11.006], [0.551, 0.805, 11.114], [0.314, 9.17, 15.849], [8.57, 3.874, 9.975], [7.96, 3.932, 8.488], [3.571, 0.845, 5.345], [2.392, 4.998, 7.607], [2.068, 3.291, 13.657], [5.839, 6.792, 9.657], [8.566, 6.561, 11.918], [2.43, 1.911, 5.862], [8.38, 2.941, 16.63], [4.676, 3.176, 10.452], [2.72, 0.558, 9.625], [4.439, 0.126, 7.706], [1.112, 4.448, 12.993], [9.932, 1.533, 7.361], [9.244, 3.698, 11.423], [9.41, 0.809, 11.24], [4.471, 6.22, 11.874], [4.771, 2.489, 8.884], [1.636, 10.179, 10.546], [5.876, 4.325, 10.702], [3.667, 1.329, 8.507], [2.993, 6.513, 9.808], [2.744, 3.464, 5.434], [8.448, 7.494, 6.66], [9.133, 7.247, 13.237], [6.795, 2.579, 16.676], [3.612, 7.319, 6.39], [2.003, 5.677, 12.329], [7.721, 10.218, 5.921], [0.664, 5.128, 5.741], [2.115, 6.365, 8.438], [6.062, 6.389, 8.128], [8.915, 2.207, 11.943], [2.249, 4.91, 5.982], [8.604, 1.15, 8.215], [9.87, 1.815, 5.757], [3.326, 4.11, 10.61], [0.682, 8.979, 9.805], [9.193, 7.195, 10.561], [9.361, 3.34, 5.42], [0.924, 1.578, 5.292], [7.606, 2.42, 8.03], [9.434, 7.773, 7.938], [8.337, 8.736, 5.619], [10.223, 7.687, 9.364], [4.711, 6.505, 7.268], [4.578, 2.056, 11.571], [7.852, 10.403, 7.534], [8.773, 10.082, 11.986], [9.651, 4.77, 6.164], [9.295, 4.494, 7.736], [0.641, 6.391, 9.073], [6.132, 10.405, 5.576], [3.072, 6.178, 5.334], [8.597, 4.964, 12.194], [4.128, 8.732, 5.804], [7.008, 7.414, 7.354], [8.808, 6.131, 5.829], [6.715, 4.896, 8.118], [2.352, 7.602, 7.4], [1.82, 8.769, 16.378], [8.712, 0.802, 5.178], [2.492, 9.833, 11.853], [2.51, 1.845, 7.489], [8.887, 0.81, 9.72], [6.9, 6.736, 11.944], [0.341, 3.868, 11.656], [8.692, 1.671, 23.749], [8.899, 6.854, 19.446], [8.303, 10.337, 19.62], [4.493, 5.418, 20.134], [4.544, 5.84, 14.958], [8.661, 3.422, 21.794], [2.165, 0.157, 18.383], [7.213, 5.676, 19.769], [1.007, 8.657, 23.822], [2.224, 8.741, 20.274], [5.927, 3.565, 18.93], [4.469, 1.554, 20.012], [4.816, 5.159, 22.278], [8.695, 8.664, 23.758], [8.659, 10.411, 21.802], [7.23, 6.377, 14.949], [5.936, 3.413, 21.982], [3.446, 1.664, 23.761], [8.664, 6.922, 21.793], [7.395, 8.289, 19.114], [0.691, 6.916, 21.993], [7.805, 3.707, 19.839], [4.788, 10.216, 17.872], [1.677, 1.177, 16.103], [3.447, 8.655, 23.749], [7.405, 6.913, 23.375], [10.033, 0.784, 19.414], [10.071, 5.168, 22.28], [1.287, 3.076, 17.864], [6.946, 9.11, 14.722], [7.4, 3.417, 23.375], [3.412, 6.893, 21.801], [5.656, 6.984, 19.328], [3.612, 10.179, 19.685], [10.072, 8.662, 22.292], [3.406, 10.416, 21.804], [3.407, 3.404, 21.795], [3.445, 5.15, 23.755], [10.072, 1.665, 22.287], [1.005, 1.666, 23.817], [1.002, 5.165, 23.813], [7.403, 10.415, 23.383], [2.532, 6.694, 19.963], [9.687, 5.01, 20.124], [0.684, 3.415, 21.996], [2.156, 10.411, 23.392], [6.256, 8.66, 23.806], [0.685, 10.412, 22.009], [3.803, 3.698, 19.01], [0.397, 4.913, 18.187], [6.25, 5.164, 23.804], [8.94, 3.389, 18.168], [8.692, 5.172, 23.745], [9.22, 6.049, 15.164], [3.317, 10.425, 16.333], [3.917, 4.683, 17.296], [4.95, 8.703, 20.225], [2.155, 6.907, 23.385], [0.311, 1.364, 17.545], [10.143, 9.868, 17.181], [4.815, 1.664, 22.284], [9.673, 8.703, 20.154], [6.253, 1.67, 23.808], [7.345, 1.657, 19.916], [9.199, 6.108, 17.584], [4.823, 8.659, 22.282], [5.885, 1.566, 18.244], [5.931, 10.414, 21.998], [0.708, 6.895, 18.971], [2.156, 3.411, 23.383], [5.937, 6.909, 21.984], [8.357, 4.27, 15.746], [4.033, 2.172, 17.447], [9.429, 1.84, 16.193], [2.987, 1.273, 12.806], [3.828, 0.964, 14.748], [0.786, 9.05, 18.811], [5.597, 7.47, 13.985], [3.628, 7.294, 18.476], [0.173, 10.016, 14.519], [2.055, 4.774, 19.521], [6.438, 8.937, 16.792], [6.085, 4.966, 16.254], [8.845, 9.271, 13.828], [7.364, 0.157, 17.87], [2.561, 3.214, 15.962], [0.112, 5.071, 14.083], [9.848, 7.884, 15.63], [3.169, 6.764, 16.394], [1.37, 5.369, 16.521], [5.951, 6.818, 17.399], [4.379, 8.655, 15.664]]}, "structure_after_r2SCAN": {"cell_angstrom": [10.5, 10.5, 29.0], "elements": "Si Si Si O Si O Si O O O O Si Si Si Si O O Si O Si Si O O Si O Si O O Si O O Si O Si O Si Si O Si Si Si O O O O O O O O Si O O O O Si O O O O O O O O O O O O O O O O O O Hf Hf O O O O O O O O O Hf O O O O O O O O Hf O O O Hf O Hf O O Hf O Hf Hf Hf O O O Hf O O Hf Hf O O Hf O O Hf Hf O O O Hf Hf O O Hf Hf O Hf O O O O Hf Hf O O Hf O O O O Gd O Lu Gd O O O Gd Gd Lu O Gd O O Gd O O O", "tags": "10111100011101110101110110100110100001000111000001010100100100000101011121111211211122212221211122121122112222222211222211212111121121211212122111111111111111111111", "positions_angstrom": [[3.13, 5.625, 11.131], [4.583, 10.281, 6.103], [5.856, 5.896, 11.004], [0.571, 0.752, 11.133], [0.66, 9.103, 15.705], [8.576, 3.866, 9.975], [7.96, 3.932, 8.488], [3.571, 0.845, 5.345], [2.392, 4.998, 7.607], [2.152, 3.249, 13.6], [5.852, 6.773, 9.664], [8.626, 6.525, 11.903], [2.43, 1.911, 5.862], [8.504, 2.893, 16.568], [4.71, 3.159, 10.445], [2.72, 0.576, 9.629], [4.439, 0.126, 7.706], [1.172, 4.386, 12.945], [9.932, 1.533, 7.361], [9.281, 3.663, 11.403], [9.433, 0.791, 11.228], [4.507, 6.208, 11.861], [4.771, 2.489, 8.884], [1.658, 10.15, 10.526], [5.919, 4.295, 10.714], [3.667, 1.329, 8.507], [3.008, 6.527, 9.796], [2.744, 3.464, 5.434], [8.448, 7.494, 6.66], [9.198, 7.206, 13.223], [6.925, 2.509, 16.638], [3.612, 7.319, 6.39], [2.017, 5.639, 12.281], [7.721, 10.218, 5.921], [0.664, 5.128, 5.741], [2.115, 6.365, 8.438], [6.062, 6.389, 8.128], [8.939, 2.182, 11.943], [2.249, 4.91, 5.982], [8.604, 1.15, 8.215], [9.87, 1.815, 5.757], [3.377, 4.115, 10.582], [0.699, 8.969, 9.776], [9.221, 7.174, 10.548], [9.361, 3.34, 5.42], [0.924, 1.578, 5.292], [7.606, 2.42, 8.03], [9.434, 7.773, 7.938], [8.337, 8.736, 5.619], [10.237, 7.682, 9.348], [4.711, 6.505, 7.268], [4.604, 2.034, 11.559], [7.852, 10.403, 7.534], [8.794, 10.056, 11.971], [9.651, 4.77, 6.164], [9.295, 4.494, 7.736], [0.644, 6.376, 9.069], [6.132, 10.405, 5.576], [3.072, 6.178, 5.334], [8.672, 4.936, 12.194], [4.128, 8.732, 5.804], [7.008, 7.414, 7.354], [8.808, 6.131, 5.829], [6.715, 4.896, 8.118], [2.352, 7.602, 7.4], [2.177, 8.787, 16.212], [8.712, 0.802, 5.178], [2.546, 9.754, 11.797], [2.51, 1.845, 7.489], [8.91, 0.811, 9.713], [6.961, 6.679, 11.93], [0.383, 3.804, 11.622], [8.822, 1.637, 23.721], [9.061, 6.803, 19.417], [8.413, 10.27, 19.624], [4.66, 5.377, 20.133], [4.773, 5.854, 14.887], [8.792, 3.388, 21.766], [2.337, 0.119, 18.355], [7.377, 5.638, 19.734], [1.137, 8.623, 23.794], [2.374, 8.723, 20.243], [6.101, 3.522, 18.908], [4.65, 1.502, 20.019], [4.946, 5.125, 22.251], [8.825, 8.629, 23.73], [8.789, 10.376, 21.774], [7.418, 6.492, 15.089], [6.066, 3.378, 21.954], [3.576, 1.63, 23.733], [8.795, 6.887, 21.765], [7.551, 8.24, 19.102], [0.822, 6.881, 21.965], [7.957, 3.67, 19.8], [4.978, 10.192, 17.882], [1.866, 1.132, 16.053], [3.578, 8.62, 23.721], [7.536, 6.878, 23.347], [10.17, 0.601, 19.264], [10.202, 5.133, 22.252], [1.299, 3.048, 17.731], [7.253, 9.154, 14.679], [7.53, 3.383, 23.347], [3.543, 6.859, 21.773], [5.809, 6.951, 19.34], [3.775, 10.146, 19.648], [10.202, 8.628, 22.264], [3.536, 10.382, 21.776], [3.537, 3.369, 21.767], [3.576, 5.116, 23.727], [10.202, 1.631, 22.259], [1.135, 1.631, 23.789], [1.132, 5.131, 23.785], [7.533, 10.38, 23.355], [2.641, 6.687, 19.939], [9.849, 4.975, 20.088], [0.814, 3.381, 21.968], [2.287, 10.376, 23.364], [6.386, 8.626, 23.778], [0.815, 10.378, 21.981], [4.016, 3.682, 18.975], [0.585, 4.908, 18.11], [6.381, 5.129, 23.776], [9.012, 3.346, 18.116], [8.822, 5.137, 23.718], [9.389, 6.029, 15.16], [3.544, 10.444, 16.322], [4.104, 4.642, 17.266], [5.109, 8.68, 20.226], [2.285, 6.872, 23.358], [0.447, 1.283, 17.408], [10.454, 9.762, 17.038], [4.945, 1.63, 22.257], [9.794, 8.652, 20.167], [6.383, 1.636, 23.78], [7.517, 1.617, 19.899], [9.368, 6.086, 17.536], [4.954, 8.624, 22.254], [6.058, 1.522, 18.228], [6.061, 10.38, 21.97], [0.842, 6.909, 18.954], [2.286, 3.377, 23.356], [6.068, 6.875, 21.956], [8.506, 4.231, 15.687], [4.187, 2.132, 17.474], [9.547, 1.785, 16.113], [3.027, 1.198, 12.807], [4.024, 1.0, 14.754], [0.891, 9.1, 18.852], [5.815, 7.542, 13.935], [3.79, 7.281, 18.519], [0.475, 9.973, 14.385], [2.243, 4.758, 19.404], [6.703, 8.857, 16.745], [6.262, 4.928, 16.22], [9.104, 9.244, 13.773], [7.538, 0.123, 17.867], [2.722, 3.207, 15.9], [0.195, 4.975, 14.072], [10.265, 7.773, 15.49], [3.428, 6.771, 16.386], [1.574, 5.375, 16.493], [6.028, 6.766, 17.418], [4.69, 8.698, 15.637]]}, "run_times": ["melt and quench of 2 cells with the learned potential PET-MAD, 64 runs (164 atoms): 1,991 to 5,593 s each on 4 vCPUs (AMD EPYC, Intel Xeon).", "r²SCAN relaxation in VASP, 128 runs (164 atoms): 2,190 to 6,919 s each on 16 vCPUs (AMD EPYC, Intel Xeon).", "a step, with no result as it stopped with an error, 8 runs: 3,705 to 4,633 s each on 16 vCPUs (AMD EPYC, Intel Xeon)."]}